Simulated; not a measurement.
{"formula": "Tl2CePuS4", "space_group": "P2/m", "property": "refractive index and optical absorption", "method": {"name": "r²SCAN+rVV10 by independent particles, moved to HSE06's gap, without excitons, local fields, phonons or spin–orbit coupling", "program": "dft", "known_error": "We have no test on magnets, and in our tests on 54 other crystals with direct gaps over 1.2 eV, it missed the refractive index measured below the gap by 3% on average."}, "notes": ["Spin–orbit coupling, which is left out, splits a partly filled f shell, and may change the gap and this spectrum markedly.", "The onsets share the error of HSE06's gap. We have no test on such magnets, and in our tests on four magnetic dioxides of actinides HSE06 missed the measured gap by 0.3 eV on average.", "The remaining notes are on the crystal's structure and ground state.", "r²SCAN leaves the 4f electron of trivalent Ce at the Fermi level, which can make an insulator a metal. A partly filled 4f shell has several states in r²SCAN, and a calculation can end in one that is up to 0.1 eV per atom above the lowest.", "A partly filled 5f shell has several states in r²SCAN, and a calculation can end in one that is up to 0.1 eV per atom above the lowest, with another gap and another ranking of the magnetic orders.", "r²SCAN puts the filled 5f levels of plutonium too high and the empty ones too low, so the real gap may be much wider than r²SCAN's.", "r²SCAN+rVV10 can choose the wrong magnetic order, or give one to a crystal that really has none."], "caution": "The crystal's structure or ground state is in some doubt; see the notes after the results.", "structure": {"cell": {"a": 7.179, "b": 4.163, "c": 7.753, "beta": 108.08}, "sites": [["Tl", "1a", 0, 0, 0], ["Tl", "1e", 0.5, 0.5, 0], ["Ce", "1f", 0, 0.5, 0.5], ["Pu", "1g", 0.5, 0, 0.5], ["S", "2m", 0.2398, 0, 0.7054], ["S", "2n", 0.2705, 0.5, 0.2972]], "relaxed_in": "r²SCAN+rVV10", "starting_structure": "a calculated one from the Alexandria database"}, "values": {"refractive_index_at_long_wavelengths": 2.37, "electronic_permittivity": 5.63, "refractive_index_at_589_nm": 2.47, "refractive_index_at_589_nm_by_polarisation": {"nearly perpendicular to the ab plane": 2.43, "at 42° from b": 2.48, "at 42° from a": 2.51}, "birefringence_at_long_wavelengths": 0.049, "birefringence_at_589_nm": 0.079, "abbe_number": null, "onset_of_direct_absorption_at_1_per_μm_eV": 2.63, "onset_above_band_gap_eV": 0.14, "onset_of_direct_absorption_at_10_per_μm_eV": 4.36, "direct_absorption_at_589_nm_per_μm": 0, "efficiency_of_an_ideal_solar_cell_0.5_μm_thick_by_direct_absorption_percent": 5.6}, "ground_state": {"method": "r²SCAN+rVV10", "program": "dft", "energy_above_hull_meV_per_atom": 1, "magnetic_order": "antiferromagnetic"}, "notes_on_the_results": {"notes": ["Every transition is moved up by 2.28 eV, which makes the least direct gap 2.63 eV, as in HSE06. The band gap in HSE06 is 2.48 eV, and without phonons nothing is absorbed between the two.", "The transition across r²SCAN+rVV10's least direct gap is forbidden or nearly so: its Kane energy 2|p|²/m is under 0.01 eV. No transition at that point up to 3.0 eV higher has a mean Kane energy of 1 eV.", "The polarisations' onsets lie close together: their spread, from where one reaches 1 per μm to where all do, is 0.06 eV.", "Up to 10 eV, the mean ε₂, smoothed by 0.1 eV, has peaks of 0.58 at 2.7 eV, 0.52 at 3.6 eV and 12 at 6.8 eV.", "The mean index rises by 0.1280 from 656 to 486 nm, for an Abbe number of 11.5, which doesn't count, since the crystal absorbs at or near those wavelengths.", "Sunlight (AM1.5G) offers 6.4 mA/cm² above the band gap of 2.48 eV, of which a film 500 nm thick on a mirror, with no reflection at its front, absorbs 2.8 by direct transitions. With only the radiative loss of a perfect absorber with that gap, a film's efficiency would be 5.6%. That is as uncertain as the absorption near the edge.", "The shift exceeds the gap that it corrects, so the strength of the absorption near the edge is uncertain. Where that absorption is strong, the index is uncertain too, even at long wavelengths. In a magnet one shift for all transitions is crude, and those within an ion's own shell, which colour many such crystals, are missing. Its magnetic order, with its orbitals, has less symmetry than the given structure, and so adds to any difference between polarisations. Domains, or warmth, would average that part out. With Tl and Pu, spin–orbit coupling could lower the edge by anything from almost nothing to about 1.2 eV, and no value from this spectrum is corrected for that. If p, d or f levels of Tl and Pu form a band edge, spin–orbit coupling mixes them, which can brighten a weak or forbidden transition, though not one that parity forbids. r²SCAN+rVV10 misplaces the f levels of Ce and Pu, so the transitions from or to them are unreliable.", "The remaining notes are on the crystal's structure and ground state.", "The ground state's moments on plutonium are the spins alone, without the orbital moments that spin–orbit coupling brings. The real moments on plutonium, and their order, may be quite different, or they may vanish."]}, "run_times": {"this_property": ["HSE06 single point with band energies, 2 runs (16 atoms, 3×3×3 k-mesh, bands at 8 k-points, spin-polarised): 54 to 57 min each on 32 vCPUs (Intel Xeon).", "PBEsol+U single point, with its SCF unconverged (16 atoms, 8 k-points, spin-polarised): 8.8 min on 4 vCPUs (Intel Xeon).", "PBEsol+U single point, 2 runs (16 atoms, 8 k-points, spin-polarised): 34 s to 12 min each on 4 vCPUs (Intel Xeon).", "PBEsol+U search for the lowest filling of the orbitals (16 atoms, 8 k-points, spin-polarised, light settings): 2.4 min on 4 vCPUs (Intel Xeon).", "r²SCAN+rVV10 single point with independent-particle optics, with its SCF unconverged, 2 runs (16 atoms, 100 k-points, 127 empty bands, spin-polarised): 9.4 to 20 min each on 16 vCPUs (Intel Xeon).", "r²SCAN+rVV10 single point with independent-particle optics (16 atoms, 100 k-points, 127 empty bands, k·p interpolation between the k-points, spin-polarised): 26 min on 32 vCPUs (Intel Xeon).", "r²SCAN+rVV10 single point with independent-particle optics (16 atoms, 100 k-points, 1 k-point for the optics, 69 empty bands, spin-polarised): 23 min on 16 vCPUs (Intel Xeon).", "Together these used 89 vCPU-hours."]}}